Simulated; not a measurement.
{"formula": "CaIr2Al2", "space_group": "P4/mbm", "property": "orbital make-up of the electronic states", "method": {"name": "r²SCAN, with Löwdin's projections of the states", "program": "our DFT code", "known_error": "In our tests on 61 crystals, our DFT code and VASP agreed within 0.05 eV on a centre and 1 point on a share nine times in ten, but another choice of orbitals often changes a share by 10 to 60% of itself, and typically moves a centre by 0.1 eV, or by 0.3 for an early metal's d and 0.7 for a metal's p."}, "notes": ["Our DFT code projects the states on free atoms' orbitals, made orthogonal by Löwdin's method, and our own script averages over energy, so counts and shares are approximate.", "A shell's centre is the mean energy of the middle 80% of its filled states, over all its element's atoms, and its marks are the means around their 10% and 90% points. Its count includes its share of the bonds, so a formally empty shell has one too.", "Energies are from the Fermi level, and states are counted down to −12 eV, or −17 for Al 3p. A shell may have gaps between its marks, so its centre is a mean and needn't be a level. Weight in a distant band can pull a mark far out, and the centre too.", "Densities of states are of both spins, and are converged to about 5%, except beside narrow peaks and in dips. Those at the Fermi level are averaged over about 0.1 eV, so beside a steep edge they take in its tail.", "The rest of the states lies in shells that aren't named, such as most elements' outer s, or in no orbital, as between the atoms. Most metals' empty p shells aren't projected on, so their neighbours' counts and shares take in part of that weight.", "The empty d shell of Ca is projected on for the shares, and not for the counts.", "The d shell of Ca is wide enough to take in part of the neighbours' states, so its weight at the Fermi level can be too high.", "These states are calculated without spin–orbit coupling, which would split Ir 5d."], "caution": "The crystal's structure or ground state is in some doubt; see the notes after the results.", "values": {"filled_shells": {"Ir 5d": {"electrons_per_atom": 8.3, "centre_eV": -2.87, "lower_mark_eV": -5.0, "upper_mark_eV": -1.3}, "Al 3p": {"electrons_per_atom": 2.3, "centre_eV": -4.05, "lower_mark_eV": -7.5, "upper_mark_eV": -1.1}}, "states_at_the_fermi_level_per_eV_per_atom": 0.27, "mean_states_per_eV_per_atom_in_ranges_from_the_fermi_level": {"−1.5 to 0 eV": 0.46, "−0.3 to 0 eV": 0.27, "0 to 0.3 eV": 0.29, "0 to 1.5 eV": 0.35}, "shares_at_the_fermi_level_percent": {"Ir 5d": 42, "Al 3p": 29, "Ca 3d": 11, "the rest": 18}, "states_at_the_fermi_level_per_eV_per_atom_of_its_element": {"Ca 3d": 0.15, "Ir 5d": 0.29, "Al 3p": 0.2}}, "structure": {"cell": {"a": 7.481, "c": 2.866}, "sites": [["Ca", "2a", 0, 0, 0], ["Ir", "4h", 0.1638, 0.6638, 0.5], ["Al", "4g", 0.3716, 0.8716, 0]], "relaxed_in": "r²SCAN", "starting_structure": "a calculated one from the Alexandria database"}, "ground_state": {"method": "r²SCAN", "program": "our DFT code", "energy_above_hull_meV_per_atom": 45, "magnetic_order": "none"}, "notes_on_the_results": {"notes": ["Within 1.5 eV of the Fermi level the density of states, per eV and atom and averaged over about 0.1 eV, is highest (0.89) at the lower end of that range. Within 1.5 eV of the Fermi level it is lowest (0.24) at −0.40 eV.", "The remaining notes are on the crystal's structure and ground state.", "Another structure of this formula, one from OQMD in space group P4/nmm, lies 14 meV per atom below the crystal."]}, "run_times": {"this_property": ["Our DFT code, r²SCAN single point with density of states, 2 runs (10 atoms, 300 k-points, 1,863-point k-mesh for the density of states): 14 to 17 s each on 16 vCPUs (Intel Xeon).", "Of these, the runs added for the analysis of the shells (methods run: r²SCAN) used 3.7 vCPU-minutes.", "Of these, the runs added for the analysis of the Fermi level (methods run: r²SCAN) used 4.5 vCPU-minutes.", "A calculation may also rest on runs that weren't added for it."]}}